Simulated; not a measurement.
{"formula": "Ag2Al2Te3S", "space_group": "C2", "property": "point defect", "of": {"defect": "Si on Al's site"}, "method": {"name": "DD-RSH-CAM supercell at one k-point, with the atoms held where r²SCAN+rVV10 left them after a search in PBEsol, and corrected for its size", "program": "VASP 6.6.1, with our DFT code for the band gap and the permittivities, and pydefect 0.10.1 for the correction", "known_error": "Seventeen donors' levels were 0.19 eV from measured ones on average, but the six deeper than 0.1 eV were 0.4 off and the worst 1.7."}, "notes": ["Charges from +1 to −1 were calculated, in a supercell of 48 atoms whose images lie 11.5 Å apart. There, at one mean-value k-point, away from Γ, VASP relaxed twelve defect structures with PBEsol, and then, with r²SCAN+rVV10, the best at each charge that the defect held. A relaxation stops, often at its first step in the second functional, once it is predicted to gain under 4 meV more in the first or 8 meV in the second, and that gain is counted. One that runs out of steps may have up to 50 meV left. The size correction (after Kumagai and Oba) uses a static permittivity of 8.9 to 9.5 by axis.", "Only the nearest neighbours are listed, so longer bonds may be left out.", "The remaining notes are on the crystal's structure and ground state.", "r²SCAN+rVV10 puts Cu's and Ag's filled d levels too high, so such a compound's gap is typically 0.6 to 1.1 eV too narrow, and can close."], "structure": {"cell": {"a": 12.931, "b": 6.252, "c": 6.12, "beta": 116.75}, "sites": [["Ag", "4c", 0.1121, 0, 0.8313], ["Al", "4c", 0.1183, 0.4647, 0.3849], ["Te", "2a", 0, 0.7032, 0], ["Te", "4c", 0.2476, 0.2207, 0.2635], ["S", "2b", 0, 0.2751, 0.5]], "relaxed_in": "r²SCAN+rVV10", "starting_structure": "a calculated one, made by putting other elements into a structure from the Materials Project or the Crystallography Open Database and relaxing it with the learned potential PET-OMat"}, "values": {"host_band_gap_eV": 2.54, "stable_charges": [1, -1], "transition_levels": [{"charges": "+1/-1", "above_valence_band_eV": 1.81, "below_conduction_band_eV": 0.73}]}, "ground_state": {"method": "r²SCAN+rVV10", "program": "our DFT code", "energy_above_hull_meV_per_atom": 37, "magnetic_order": "none"}, "notes_on_the_results": {"notes": ["VASP then ran DD-RSH-CAM on three of the defect's structures and on the perfect cell, with the atoms held. Those are the states that were stable in r²SCAN or might become so, and the hybrid hasn't tested any other charge. The valence-band top is the perfect cell's highest level, moved by r²SCAN's step from its k-point to the true top, and the gap of 2.5 eV is DD-RSH-CAM's by our DFT code. These values leave out spin–orbit coupling, which narrows the ground state's gap by 0.09 eV. DD-RSH-CAM's share of exact exchange falls from 100% at short range to 14% at long range, which is the inverse of the crystal's electronic permittivity, and is half way between at 0.4 Å.", "As the Fermi level rises through the gap, the defect's charge goes from +1 to −1. (+1/−1) lies 1.81 eV above the valence-band top and 0.73 eV below the conduction-band bottom. It takes more than one electron at once (negative U), and there the charge 0 lies 0.14 eV higher.", "Counting from the valence-band top, the study from r²SCAN+rVV10's energies, in HSE06's gap of 2.2 eV, has (+1/−1) at 1.54 eV. That puts (+1/−1) 0.62 eV below HSE06's conduction-band bottom.", "At a charge of +1, it has 1 S at 2.19 Å and 3 Te at 2.55 Å, where Al had 1 S at 2.28 Å and 3 Te at 2.61 Å. At a charge of −1, it has 1 S at 2.34 Å, 2 Te at 2.71 Å and 1 Ag at 2.75 Å, where Al had 1 S at 2.28 Å and 3 Te at 2.61 Å (of which 1 Te is now 4.11 Å away), and lies 1.8 Å off the site."]}, "run_times": {"this_property": ["Our DFT code, r²SCAN DFPT permittivity and Born charges with their ground state (8 atoms, 72 k-points, further k-points of its own for the field's response): 35 s on 16 vCPUs (AMD EPYC).", "Our DFT code, RPA@r²SCAN dielectric matrix at one q-point with its ground state (8 atoms, 4 k-points, 922 empty bands, 150 eV screening cutoff): 51 s on 16 vCPUs (Intel Xeon).", "Our DFT code, DD-RSH-CAM single point (8 atoms, 50 k-points): 97 s on 16 vCPUs (AMD EPYC).", "Our DFT code, DD-RSH-CAM's screened stand-in single point with band energies (8 atoms, 50 k-points, bands at 4 k-points): 99 s on 16 vCPUs (AMD EPYC).", "Our DFT code, r²SCAN single point, 2 runs (8 atoms): 8 s (48 k-points) and 11 s (180 k-points) on 4 vCPUs.", "Our DFT code, r²SCAN single point with band energies, 3 runs (8 atoms): from 8 s (48 k-points, bands at 5 k-points) to 20 s (48 k-points, bands at 106 k-points) on 4 vCPUs, summing to 36 s.", "Our DFT code, HSE06 single point with band energies (8 atoms, 50 k-points, bands at 4 k-points): 2.2 min on 16 vCPUs (AMD EPYC).", "Our DFT code, r²SCAN DFPT Γ-point phonons, permittivity and Born charges with their ground state (8 atoms, 72 k-points, further k-points of its own for the field's response): 76 s on 16 vCPUs (Intel Xeon).", "pydefect, finite-size charge corrections, 19 runs: 2 to 3 s each on 4 vCPUs (AMD EPYC), summing to 49 s.", "Its runs, timed or not, include those on the perfect crystal, and the semilocal search for the defect's structures."]}}